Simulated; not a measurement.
{"formula": "TlAg2AlSe4", "space_group": "I-4", "property": "effective masses", "method": {"name": "r²SCAN+rVV10 without spin–orbit coupling or phonons, as the bare bands' conductivity masses, averaged over each edge's carriers at 300 K", "program": "The DFT code and BoltzTraP2 26.3.1"}, "notes": ["A carrier's mass is the harmonic mean over directions.", "The distance to the next band is the least at one k-point, among the states within 0.1 eV of the edge.", "A density-of-states mass gives the effective density of states at 300 K, and can lie under the conductivity mass where a band isn't parabolic.", "Spin–orbit coupling on its heavy atoms can change the masses markedly.", "The remaining notes are on the crystal's structure and ground state.", "r²SCAN+rVV10 puts Cu's and Ag's filled d levels too high, so such a compound's gap is typically 0.6 to 1.1 eV too narrow, and can close."], "caution": "Some of these results are doubtful; see the notes after them.", "structure": {"cell": {"a": 6.06, "c": 11.517}, "sites": [["Tl", "2a", 0, 0, 0], ["Ag", "2b", 0, 0, 0.5], ["Ag", "2c", 0, 0.5, 0.25], ["Al", "2d", 0, 0.5, 0.75], ["Se", "8g", 0.2288, 0.2638, 0.6348]], "relaxed_in": "r²SCAN+rVV10", "starting_structure": "a calculated one, made by putting other elements into a structure from the Materials Project or the Crystallography Open Database and relaxing it with the learned potential PET-OMat"}, "values": {"electron_mass_mₑ": 0.095, "electron_masses_by_direction_mₑ": {"in the ab plane": 0.093, "along c": 0.097}, "electron_density_of_states_mass_mₑ": 0.085, "effective_density_of_conduction_states_at_300_K_per_cm3": 6.2e+17, "conduction_bottom_at": "Γ", "distance_to_the_next_conduction_band_eV": 2.52, "hole_mass_mₑ": 1.1, "hole_masses_by_direction_mₑ": {"in the ab plane": 1.1, "along c": 1.0}, "hole_density_of_states_mass_mₑ": 2.9, "effective_density_of_valence_states_at_300_K_per_cm3": 1.2e+20, "valence_top_at": "Γ", "distance_to_the_next_valence_band_eV": 0.02}, "ground_state": {"method": "r²SCAN+rVV10", "program": "dft", "energy_above_hull_meV_per_atom": 33, "magnetic_order": "none"}, "notes_on_the_results": {"notes": ["The gap of these bands, 0.46 eV, is well under HSE06's with spin–orbit coupling, 0.95, so a light band's mass is probably too light."], "on_the_method": {"known_error": "These bands' gap is far from HSE06's, which our tests don't cover, and a light band's mass can then be off by a factor of two or more."}}, "run_times": {"this_property": ["r²SCAN+rVV10 single point with band energies (8 atoms, 5×5×5 k-mesh, bands at 39 k-points): 23 s on 4 vCPUs (Intel Xeon).", "r²SCAN+rVV10 single point with band energies, 5 runs (8 atoms, 5×5×5 k-mesh): from 17 s (bands at 320 k-points) to 35 s (bands at 263 k-points) on 16 vCPUs (Intel Xeon), summing to 1.9 min.", "BoltzTraP2, band interpolation and Boltzmann transport (8 atoms, 4 bands, 796 irreducible k-points): 27 s on 4 vCPUs (AMD EPYC).", "Together these used 34 vCPU-minutes."]}}